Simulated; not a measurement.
{"step": "Al(CH3)2F* → Al(CH3)2* + F*", "face": "NiAl(100)", "about": "Part of a network of reactions for the thermal atomic layer deposition of NiAl on itself. The slab was cut from the crystal at rev-vdW-DF2's lattice (a = 2.881 Å), and is 8.6 Å thick, with its lowest 57% of atoms held and Al outermost. In rev-vdW-DF2 its surface energy is 26% above that of the lowest face that was tried, (110), at chemical potentials midway between those of the film's equilibria with its two neighbouring solids. In rev-vdW-DF2's tests of this slab with Cl, CO and an adatom, a finer k-mesh than the energies' moved an energy of adsorption by up to 0.02 eV (1.4%), a wider cell (where the site was the same) by 0.007 eV (0.4%), and more held layers by 0.03 eV (1.9%), where the percentages are of those energies' mean size.", "method": "Plane-wave PAW DFT in our DFT code. rev-vdW-DF2 made the structures and vibrations, from starts that learned potentials proposed, and r²SCAN+rVV10, optB88-vdW and RPBE are single points on those structures. optB88-vdW is close kin to rev-vdW-DF2, so their agreement shows little, and RPBE has no dispersion, so it binds large fragments too weakly. A star marks what is adsorbed. Each fragment is alone in its cell on a clean face, where a film that grows is crowded and rough. Energies are electronic, with no zero-point energy unless they say so. The slab is Al48Ni36, with its lowest 48 atoms held, in a cell of 1.00 nm² by 27.5 Å, with a dipole correction. Its k-mesh is 2×2 shifted for structures and 3×3 shifted for energies, which are extrapolated from a Gaussian smearing of 0.2 eV. Each energy had a search for lower electronic states. rev-vdW-DF2's also tested for a magnet, and the other methods have spin only where it found one. Wavenumbers are with the slab held still, so by the reduced mass the stretch of a bond to one of its atoms is too low, by up to about half where that atom is much the lighter. Reactants and products are each at their lowest found, and apart, from runs that aren't among those timed here. Free molecules and solids were relaxed in rev-vdW-DF2 too, in cells and meshes of their own, and each method has one cutoff for them and the slab. Atoms count as bonded within 1.22 times the sum of their covalent radii plus 0.1 Å, and hollows of different stacking aren't told apart.", "search": "The learned potential PET-MAD began 18 scans and 40 guesses with the bonds half made, and refined the lowest, which it also tried at 24 other places. Another learned potential climbed from 32 copies of the lowest tops. DFT tried 3 of the lowest paths, and a lower one may exist. Moves between sites and conformers are taken to be faster than the step. One calculator jumped between all these structures, which is the likely cause of any warning on its trajectory's energy.", "known_errors": ["Against 15 barriers of small molecules on Ru, Rh, Ir and NiAl, derived from measurements (three are those of functionals that match molecular beams, one of them RPBE), the mean absolute error was 0.41 eV (46% of the mean size) in rev-vdW-DF2, 0.50 (55%) in r²SCAN+rVV10, 0.35 (39%) in optB88-vdW and 0.16 (18%) in RPBE. On average rev-vdW-DF2 put the 7 from the gas 0.56 eV (77%) too low, the 5 splittings on the surface 0.29 eV (31%) too low and the 3 recombinations 0.28 eV (22%) too high. In rev-vdW-DF2, 29 differences between them of over 0.2 eV (0.87 on average) were 58% off, and 86% had the right sign. So rev-vdW-DF2 missed our pass mark (0.2 eV and 25%, with differences under 50% off and 85% right in sign). RPBE met it. Trends between faces are barely tested. No measured case had a halogen, a precursor or a large ligand, or was on Mo or a silicide.", "In all 26 whole reactions that were checked against tabulated enthalpies (of metal halides, carbonyls and RuO₄), all four methods put the way from the gaseous precursor to the film too far uphill, by a mean 1.6 to 1.9 eV a molecule (47% to 57% of the mean size). Their spread doesn't show this error, and how it's shared among the steps is unknown.", "A random 162 steps were searched again on PET-MAD alone, about three times as hard and from another seed. In rev-vdW-DF2 its top was over 0.1 eV lower (about 14% of a typical barrier) in 24, and that much higher in 11. Only 10 of the lower ones were converged saddles that lead to the products, and those were at most 0.5 eV lower.", "As a test of the program alone, VASP made r²SCAN+rVV10 single points on the same structures for 1099 steps of smaller fragments without spin. Its barriers differed from our DFT code's by a mean 0.004 eV (0.6% of their mean size), and by at most 0.03."], "outcome": "The top is a saddle that was converged on DFT's forces, with a negative curvature along its mode. DFT relaxations from its two sides gave the structures before and after it. Those could stop at 0.05 eV/Å, so either may be a shelf and no true minimum.", "top_above_the_reactants_eV": {"r²SCAN+rVV10": 0.84, "optB88-vdW": 0.54, "RPBE": 0.37}, "top_above_the_free_molecule_eV": {"r²SCAN+rVV10": -1.43, "optB88-vdW": -1.45, "RPBE": -0.8, "signs": "agree"}, "reaction_energy_eV": {"rev-vdW-DF2": -0.05, "r²SCAN+rVV10": -0.01, "optB88-vdW": -0.04, "RPBE": -0.2, "range": "0.19 eV, of values near zero (0.04 eV without RPBE)", "signs": "too near zero to tell"}, "rates": {"about": "By transition-state theory, at kT/h over the highest in free energy of the top and the two sides, with no tunnelling, diffusion or count of equivalent paths. Where two fragments meet, a constant is per site, and is to be multiplied by both coverages. The adsorbate's atoms vibrate harmonically on a rigid slab, with imaginary modes and those under 50 cm⁻¹ raised to that, which understates the entropy of what is loosely bound.", "°C": [200, 300, 400], "forward": {"rev-vdW-DF2_zero_point_change_to_the_top_eV": -0.03, "rev-vdW-DF2_prefactor_over_the_top_at_300_°C_per_s": "1.6e+14", "log10_rate_constant_per_s": {"rev-vdW-DF2": [7.8, 9.0, 9.8], "r²SCAN+rVV10": [5.5, 7.1, 8.2], "optB88-vdW": [8.7, 9.7, 10.4], "RPBE": [10.6, 11.3, 11.7], "range": [5.1, 4.2, 3.5], "range_without_RPBE": [3.2, 2.6, 2.2]}}, "backward": {"rev-vdW-DF2_zero_point_change_to_the_top_eV": -0.01, "rev-vdW-DF2_prefactor_over_the_top_at_300_°C_per_s": "4.0e+13", "log10_rate_constant_per_s": {"rev-vdW-DF2": [6.6, 7.8, 8.7], "r²SCAN+rVV10": [4.7, 6.3, 7.4], "optB88-vdW": [7.5, 8.6, 9.4], "RPBE": [7.7, 8.7, 9.5], "range": [3.0, 2.4, 2.1], "range_without_RPBE": [2.8, 2.3, 2.0]}}, "from_the_gas": {"about": "Of an ideal gas that is trapped at every collision, and then either leaves or takes this step, on 15 sites a nm².", "collisions_per_site_and_s_at_10_Pa": [9300.0, 8400.0, 7800.0], "log10_chance_per_collision": {"rev-vdW-DF2": [0.0, 0.0, 0.0], "r²SCAN+rVV10": [0.0, 0.0, 0.0], "optB88-vdW": [0.0, 0.0, 0.0], "RPBE": [0.0, 0.0, 0.0], "range": [0.0, 0.0, 0.0], "range_without_RPBE": [0.0, 0.0, 0.0]}}}, "in_rev-vdW-DF2": {"apart": {"Al(CH3)2F*": "Al to 4 Al; C to 1 Al; F to 1 Al", "Al(CH3)2*": "Al to 4 Al; C to 1 Al", "F*": "F to 1 Al"}, "along_the_path": {"before": {"eV_against_the_top_on_the_structures_mesh": -0.47, "parting_Al1–F10_Å": 1.92, "bonded": "Al to 2 Al; F to 1 Al"}, "top": {"eV_against_the_top_on_the_structures_mesh": 0.0, "parting_Al1–F10_Å": 3.29, "bonded": "Al to 1 Al; F to 1 Al"}, "after": {"eV_against_the_top_on_the_structures_mesh": -0.09, "parting_Al1–F10_Å": 4.45, "bonded": "Al to 2 Al; F to 1 Al"}}, "at_the_top": {"bonds_to_the_slab_Å": {"Al1–Al(s)": [2.58], "F10–Al(s)": [1.7]}, "own_bonds_Å": {"Al1–C2": 1.97, "Al1–C6": 1.98}, "bader_charge_e": "not given, as its basins were doubtful", "work_function_eV": {"clean": 4.22, "with_it": 4.54}, "largest_move_of_a_slab_atom_Å": 0.18, "wavenumbers_cm-1": "50i 37i 20 32 44 102 104 109 129 138 222 540 553 555 564 611 654 701 1164 1169 1382 1385 1390 1397 2912 2917 2984 2987 2989 2991", "structure_Å": "Al1 0.00 0.00 2.64; C2 -1.36 0.98 3.68; H3 -1.89 0.28 4.35; H4 -2.12 1.49 3.07; H5 -0.88 1.74 4.32; C6 1.48 -0.86 3.62; H7 2.29 -1.25 2.98; H8 1.94 -0.15 4.33; H9 1.09 -1.71 4.22; F10 -1.79 -2.64 1.88; Al(s) -0.21 -0.26 0.08; Al(s) -1.83 -2.69 0.17"}}, "notes": ["No barrier was sought between the gas and its adsorbed state."], "run_times": ["a search for a fragment's poses with the learned potential PET-MAD (94 atoms): 796 s on 16 vCPUs (AMD EPYC).", "a search for a step's saddles with the learned potential PET-MAD (94 atoms): 1,549 s on 16 vCPUs (AMD EPYC).", "rev-vdW-DF2 search for a saddle and its ends in our DFT code, with the learned potential PET-MAD choosing the steps, 2 runs (94 atoms): 1,557 to 4,449 s each on 16 vCPUs (Intel Xeon).", "rev-vdW-DF2 relaxation of a slab in our DFT code (84 atoms): 53 s on 16 vCPUs (Intel Xeon).", "rev-vdW-DF2 single point on a slab in our DFT code, with a search for lower electronic states, 3 runs (84 to 94 atoms): 37 to 675 s each on 16 vCPUs (AMD EPYC, Intel Xeon).", "r²SCAN+rVV10 single point on a slab in our DFT code, with a search for lower electronic states, 2 runs (84 to 94 atoms): 130 to 219 s each on 16 vCPUs (AMD EPYC, Intel Xeon).", "optB88-vdW single point on a slab in our DFT code, with a search for lower electronic states, 2 runs (84 to 94 atoms): 43 to 73 s each on 16 vCPUs (AMD EPYC, Intel Xeon).", "RPBE single point on a slab in our DFT code, with a search for lower electronic states, 2 runs (84 to 94 atoms): 34 to 44 s each on 16 vCPUs (AMD EPYC, Intel Xeon).", "searches for saddles and their ends with a learned potential, and not DFT (94 atoms): 26 s on one shared H100.", "rev-vdW-DF2 force constants of an adsorbate by finite differences in our DFT code, 2 runs (94 atoms): 315 to 668 s each on 16 vCPUs (AMD EPYC, Intel Xeon)."]}